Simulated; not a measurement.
{"formula": "Ti4GeSi3", "space_group": "P2_1/m", "property": "core-level shift in X-ray photoemission", "of": {"line": "Si 2p", "reference": "silicon, in space group 227"}, "method": {"name": "r²SCAN without spin–orbit coupling, with a core electron lifted to the Fermi level on one atom in a supercell of 64 atoms, and the valence electrons relaxed (ΔSCF). Our own script subtracts the reference crystal's result", "program": "VASP 6.6.1, with our DFT code and pydefect 0.10.1 for a charged supercell's images", "known_error": "In our tests on 43 lines of metals it missed the measured shifts by 0.3 eV on average, and Pd's and Pt's in intermetallics were about 0.6 too high."}, "notes": ["The reference is counted from its valence band's top, so the shift is higher than it would be from its Fermi level, by up to its gap. The reference's hole is corrected for its periodic images, and that is subtracted with it.", "The sites of Si are numbered as the structure lists them, and a value without a site is the mean over its atoms.", "A positive shift is a higher binding energy than the reference's. The initial-state part is from the level's depth in the ground state, and the screening part is positive where the hole is screened less well than in the reference. Satellites, vibrations and surfaces are left out.", "The level's depth is from the crystal's own cell, and the screening part from two runs of the supercell with the same settings, with the hole and without. There the hole's atom is a species of its own, and the others may have softer PAW files.", "The reference was calculated at its measured structure."], "values": {"binding_energy_from_the_fermi_level_eV": 98.7, "binding_energy_shift_eV": -0.09, "initial_state_part_eV": 0.16, "screening_part_eV": -0.25, "binding_energy_from_the_fermi_level_by_site_eV": {"Si1": 98.67, "Si2": 98.67, "Si3": 98.75}, "binding_energy_shift_by_site_eV": {"Si1": -0.12, "Si2": -0.12, "Si3": -0.04}, "initial_state_part_by_site_eV": {"Si1": 0.11, "Si2": 0.1, "Si3": 0.25}, "screening_part_by_site_eV": {"Si1": -0.22, "Si2": -0.23, "Si3": -0.29}, "counted_from": "the Fermi level", "reference_counted_from": "the valence band's top"}, "structure": {"cell": {"a": 5.018, "b": 3.649, "c": 13.133, "beta": 90.07}, "sites": [["Ti", "2e", 0.1252, 0.25, 0.0842], ["Ti", "2e", 0.1288, 0.25, 0.5871], ["Ti", "2e", 0.3662, 0.25, 0.8399], ["Ti", "2e", 0.3715, 0.25, 0.3413], ["Ge", "2e", 0.847, 0.25, 0.7737], ["Si", "2e", 0.6423, 0.25, 0.0223], ["Si", "2e", 0.6446, 0.25, 0.5214], ["Si", "2e", 0.8465, 0.25, 0.2735]], "relaxed_in": "r²SCAN", "starting_structure": "an ordered model of a disordered alloy, made by putting other elements into a structure from the Materials Project or the Crystallography Open Database and relaxing it with the learned potential PET-OMat"}, "ground_state": {"method": "r²SCAN", "program": "our DFT code", "energy_above_hull_meV_per_atom": 14, "magnetic_order": "none"}, "run_times": {"this_property": ["Our DFT code, r²SCAN DFPT permittivity and Born charges with their ground state (2 atoms, 9×9×9 k-mesh, further k-points of its own for the field's response): 3 s on 4 vCPUs (AMD EPYC).", "pydefect, image-charge correction: 2 s on 4 vCPUs (AMD EPYC).", "Its runs, timed or not, include those on its reference."]}}